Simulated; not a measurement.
{"formula": "Sr3Ta2O7", "space_group": "I4/mmm", "property": "band gap", "method": {"name": "HSE06, without phonons or spin–orbit coupling, but for the values that name the coupling", "program": "dft", "known_error": "In our tests HSE06 closed several narrow gaps, of up to 0.3 eV, and an optical one of 0.75 eV. A zero can also be false where the real crystal has a lower symmetry."}, "notes": ["The calculation keeps the crystal's symmetry, so it could miss a gap that needs orbitals or charges to order, or atoms to pair."], "structure": {"cell": {"a": 4.017, "c": 20.736}, "sites": [["Sr", "2a", 0, 0, 0], ["Sr", "4e", 0, 0, 0.1864], ["Ta", "4e", 0, 0, 0.4025], ["O", "2b", 0, 0, 0.5], ["O", "4e", 0, 0, 0.303], ["O", "8g", 0, 0.5, 0.0969]], "relaxed_in": "r²SCAN", "starting_structure": "a calculated one from the Alexandria database"}, "values": {"band_gap_eV": 0.0, "band_gap_with_spin_orbit_eV": 0.0}, "ground_state": {"method": "r²SCAN", "program": "dft", "energy_above_hull_meV_per_atom": 78, "band_gap_eV": 0.0, "band_gap_with_spin_orbit_eV": 0.0, "magnetic_order": "none"}, "notes_on_the_results": {"notes": ["When HSE06 is made self-consistent with spin–orbit coupling, there is still no gap."]}, "run_times": {"this_property": ["HSE06 single point with band energies (12 atoms, 147 k-points, bands at 6 k-points): 51 s on 16 vCPUs (Intel Xeon 6975P-C).", "HSE06 single point (12 atoms, 147 k-points): 22 s on 16 vCPUs (AMD EPYC).", "r²SCAN+SOC single point with band energies (12 atoms, 243 k-points, with a search for the band edges over many further k-points): 13 s on 16 vCPUs (AMD EPYC).", "HSE06+SOC single point with band energies (12 atoms, 147 k-points, bands at 2 k-points): 3.8 min on 32 vCPUs (AMD EPYC).", "Together these used 2.4 vCPU-hours."]}}